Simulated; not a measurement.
{"formula": "MgPd3Al2", "space_group": "P4/mmm", "property": "relaxed structure and formation energy", "method": {"name": "r²SCAN", "program": "dft", "known_error": "On alloys and other crystals with few anions or none in our tests, it missed measured formation enthalpies by 0.05 eV per atom and volumes by 1.5% on average. Its competing phases and elements may have used any of our builds. Put on one zero, their energies agreed within 0.13 meV per atom in nine of ten, but about one magnetic run in fifty ended in another state."}, "notes": ["A learned potential took the relaxation's first steps, and DFT finished it. No distortion of lower symmetry was looked for, except any that an order of spins or orbitals brings, so the crystal may be unstable against one.", "The hull is built from a list of measured and predicted phases of these elements, in the same method. Most of those were relaxed by a learned potential and then loosely by DFT, which in a few left the potential's cell as it was.", "In our tests the cohesive energies of 22 transition metals missed by 0.4 eV per atom on average, and a compound carries its elements' errors in proportion.", "The states at the Fermi level are averaged over about 0.1 eV.", "A label such as Pd1 counts that element's sites, in the structure's order.", "The formation energy is relative to hcp Mg, fcc Pd (ferromagnetic in r²SCAN, unlike the real metal; the moments lower that metal by about 10 meV per Pd atom) and fcc Al.", "Our list of phases has no other structure of this formula, so none was compared."], "values": {"formation_energy_eV_per_atom": -0.864, "energy_above_hull_meV_per_atom": 3, "cohesive_energy_eV_per_atom": 4.4, "band_gap_eV": 0.0, "states_at_fermi_level_per_eV_per_atom": 0.32, "unenhanced_sommerfeld_coefficient_mJ_per_K2_per_mol_of_atoms": 0.76, "density_g_per_cm3": 7.44, "volume_Å3_per_atom": 14.8, "magnetic_order": "none", "dimensions_of_bonding": 3, "is_polar": false, "nearest_neighbours_Å": {"Pd–Al": 2.58, "Mg–Pd": 2.81}, "neighbours": {"Mg": "8 Pd at 2.81 Å and 4 Mg at 3.04 Å", "Pd1": "8 Al at 2.66 Å and 6 Pd (2 at 2.99 and 4 at 3.04 Å)", "Pd2": "4 Al at 2.58 Å, 4 Mg at 2.81 Å and 5 Pd (1 at 2.99 and 4 at 3.04 Å)", "Al": "8 Pd (4 at 2.58 and 4 at 2.66 Å) and 5 Al (4 at 3.04 and 1 at 3.12 Å)"}, "shortest_distances_of_other_pairs_Å": {"Mg–Al": 3.24}, "lowest_mixture_of_other_formulas": [{"formula": "MgPd2Al", "space_group": "P4/mmm", "share_of_atoms": 0.667, "formation_energy_eV_per_atom": -0.838, "structure_is_from": "Alexandria"}, {"formula": "PdAl", "space_group": "P2_13", "share_of_atoms": 0.333, "formation_energy_eV_per_atom": -0.926, "structure_is_from": "the Materials Project"}], "energy_above_that_mixture_meV_per_atom": 3}, "structure": {"cell": {"a": 3.039, "c": 9.612}, "sites": [["Mg", "1a", 0, 0, 0], ["Pd", "1d", 0.5, 0.5, 0.5], ["Pd", "2h", 0.5, 0.5, 0.189], ["Al", "2g", 0, 0, 0.3375]], "relaxed_in": "r²SCAN", "before_relaxation": {"source": "a calculated one from the Alexandria database", "space_group": "P4/mmm", "cell": {"a": 3.075, "c": 9.627}, "sites": [["Mg", "1a", 0, 0, 0], ["Pd", "1d", 0.5, 0.5, 0.5], ["Pd", "2h", 0.5, 0.5, 0.1888], ["Al", "2g", 0, 0, 0.3376]]}}, "notes_on_the_results": {"notes": ["The relaxed crystal is itself among the listed phases, one from Alexandria.", "No lower state came from starting with parallel spins."]}, "run_times": {"relaxation_and_ground_state": ["The learned potential PET-MAD, first guess at the structure, which DFT may not use (6 atoms): 12 s on 4 vCPUs (Intel Xeon).", "r²SCAN single point, 5 runs (6 atoms): from 4 s (384 k-points, light settings) to 9 s (384 k-points, spin-polarised, light settings) on 4 vCPUs (AMD EPYC), summing to 34 s.", "r²SCAN relaxation (6 atoms, 432 k-points, 6 steps): 9 s on 4 vCPUs (AMD EPYC).", "r²SCAN relaxation (6 atoms, 972 k-points, 4 steps): 7 s on 16 vCPUs (AMD EPYC).", "r²SCAN single point with band energies (6 atoms, 486 k-points, bands at 234 k-points): 15 s on 4 vCPUs (AMD EPYC).", "Together these used 6.5 vCPU-minutes."]}}